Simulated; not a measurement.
{"formula": "CsLiSrI4", "space_group": "P2_1/m", "property": "Bader charges", "method": {"name": "r²SCAN+rVV10, with Bader's analysis of the density", "program": "our DFT code", "known_error": "In our tests on over 100 crystals, our DFT code's and VASP's mean charges of an element differed by 0.01 e in the median, and by about 0.3 e at most, in perchlorates, where our DFT code's match a calculation with all the electrons."}, "notes": ["A Bader charge is not an oxidation state: in a salt it's usually smaller, and in an alloy it also counts how the atoms share the space.", "Our own script averages the atoms' charges, and gives any maximum of the density on a bond between two like atoms of a non-metal or metalloid to those atoms.", "The values leave out spin–orbit coupling.", "The remaining notes are on the crystal's structure and ground state.", "The gap of a halide in r²SCAN+rVV10 is typically 25 to 35% too narrow, by our tests.", "With spin–orbit coupling a gap in r²SCAN+rVV10 is usually too narrow, so it needn't be nearer the real one than the gap without."], "structure": {"cell": {"a": 7.495, "b": 7.985, "c": 10.318, "beta": 110.52}, "sites": [["Cs", "2e", 0.2327, 0.25, 0.0553], ["Li", "2e", 0.7817, 0.25, 0.6821], ["Sr", "2e", 0.2278, 0.25, 0.5549], ["I", "2e", 0.5564, 0.25, 0.417], ["I", "2e", 0.593, 0.25, 0.8598], ["I", "4f", 0.0284, 0.5084, 0.7169]], "relaxed_in": "r²SCAN+rVV10", "starting_structure": "a calculated one from the Alexandria database"}, "values": {"mean_charges_e": {"Cs": 0.84, "Li": 0.88, "Sr": 1.57, "I": -0.82}, "mean_basin_volumes_Å3": {"Cs": 41.4, "Li": 3.8, "Sr": 21.3, "I": 55.1}}, "ground_state": {"method": "r²SCAN+rVV10", "program": "our DFT code", "energy_above_hull_meV_per_atom": 21, "magnetic_order": "none"}, "run_times": {"this_property": ["Our DFT code, r²SCAN+rVV10 single point with Bader charges (14 atoms, 72 k-points): 16 s on 16 vCPUs (Intel Xeon)."]}}